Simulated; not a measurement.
{"material": "Im-3m Fe(110) on I4₁/amd Sn(110)", "family": "joints between two conductors", "design": {"substrate": "Sn", "film": "Fe", "fit": 1}, "method": "One abrupt interface between two stoichiometric slabs in vacuum, at 0 K, with the film strained to the substrate. Indices are on the axes of each space group's standard setting. Each crystal was relaxed beforehand in r²SCAN+rVV10 in VASP. The learned potential PET-MAD ranked its faces and endings, and with D3 chose the arrangement, and but for magnetic metals and some other magnets set the film's thinning and inner displacements and each slab's far face, which DFT holds as they are. r²SCAN+rVV10 in our DFT code (PAW, 480 eV, dipole correction) relaxed up to 6 Å on each side of the interface, and the same atoms of each slab alone, for up to three pairs of endings. The values are those of the pair with the highest work of separation less the cost of its two cuts, which is the potential's less what the bare slabs gain in DFT.", "check_against_measurements": {"summary": "The works were compared with published values for 30 pairs. The 6 pairs of solid elements, whose values rest on estimated surface energies, were 0.27 J/m² off (root mean square), but the 24 of a metal on a carbide, nitride or boride, mostly measured as liquid drops and then raised by 28% (the median by which the solid metals' calculated surface energies exceed their liquids' measured surface tensions), were 1.3 J/m² too high on average, and their differences hardly beat predicting none (1.15 against 1.26 J/m²). The work functions of 41 faces, nearly all of elements, were 0.31 eV off, and 0.11 eV too low on average. Works between other compounds, and the distance, are unchecked. About a fifth of the library was added after this comparison: most of its magnets, ordered alloys and semimetals, every crystal of over 24 atoms, and those with Pr, Nd or a noble gas.", "properties": {"work of separation": {"bar": "missed, with an error in a change of 1.18 J/m², against a bar of 0.45 and 1.44 for predicting no change", "least_change_taken_as_resolved": "1.45 J/m²"}, "contact potential": {"bar": "missed, with an error in a change of 0.41 eV, against a bar of 0.30 and 0.82 for predicting no change", "least_change_taken_as_resolved": "0.45 eV"}}}, "warnings": ["Nothing tests how far the two crystals would react in time, or whether this interface could be grown. Other faces, endings or oxygen contents can give very different values."], "substrate": {"formula": "Sn", "space_group": "I4_1/amd", "lattice_lengths_A": [5.836, 5.836, 3.185], "face": "(110)", "cells_in_the_ending": 1, "outer_planes_before_relaxing": "Sn, Sn at 2.1 Å", "bare_work_function_eV": 4.55}, "film": {"formula": "Fe", "space_group": "Im-3m", "lattice_lengths_A": [2.855, 2.855, 2.855], "face": "(110)", "cells_in_the_ending": 1, "outer_planes_before_relaxing": "Fe, Fe at 2.0 Å", "note": "The lattice lengths are the unstrained crystal's, and the bare levels the strained film's.", "bare_work_function_eV": 4.85}, "fit": "11 cells of Fe(110) on 5 of Sn(110), with [3-31] along [1-13], in 65.7 Å² and 96 atoms; the film is strained by +3.1% and +0.6% in the plane and −2.0% along its normal", "values": {"work_of_separation_J_per_m2": 2.52, "shortest_distance_across_A": 2.55, "contact_potential_eV": 0.31}, "standard_errors": {}, "definitions": {"work_of_separation_J_per_m2": "The energy to part the interface into two relaxed slabs, with the film still strained.", "shortest_distance_across_A": "The shortest distance between an atom of the substrate and one of the film.", "contact_potential_eV": "The film's work function less the substrate's, on the bare faces that join."}, "search": ["the learned potential PET-MAD, with D3's dispersion, relaxed 32 placings, and has a work of separation of 2.89 J/m² for this one", "Sn ends, before relaxing and in one cell of its face, in Sn, Sn at 2.1 Å", "the potential has no spin, and was given Cr in place of Fe", "in the search, ferromagnetic Fe kept its bulk's structure throughout"], "other_endings": [], "bonding": "shortest distance across 2.55 Å (Fe–Sn, the film's atom first); contacts within 1.17 times their covalent radii and 0.7 Å of both atoms' shortest: Fe–Sn 24.3 per nm² at 2.55–3.06 Å", "structure": {"cell_A": [[4.778, 4.127, 0.0], [-6.371, 8.254, 0.0], [0.0, 0.0, 35.84]], "symbols": "Sn Sn Sn Sn Sn Sn Sn Sn Sn Sn Sn Sn Sn Sn Sn Sn Sn Sn Sn Sn Sn Sn Sn Sn Sn Sn Sn Sn Sn Sn Fe Fe Fe Fe Fe Fe Fe Fe Fe Fe Fe Fe Fe Fe Fe Fe Fe Fe Fe Fe Fe Fe Fe Fe Fe Fe Fe Fe Fe Fe Fe Fe Fe Fe Fe Fe Fe Fe Fe Fe Fe Fe Fe Fe Fe Fe Fe Fe Fe Fe Fe Fe Fe Fe Fe Fe Fe Fe Fe Fe Fe Fe Fe Fe Fe Fe", "substrate_atoms": 30, "positions_from_the_learned_potential_A": [[-1.59, 8.26, 6.68], [-2.38, 10.32, 8.67], [-3.18, 8.26, 10.8], [-0.54, 10.44, 12.93], [-1.69, 8.43, 15.02], [-2.43, 10.77, 16.96], [0.0, 4.13, 6.68], [-0.79, 6.2, 8.67], [-1.58, 4.13, 10.8], [1.08, 6.3, 12.78], [-0.17, 4.34, 14.7], [-0.44, 6.08, 17.02], [-3.18, 4.13, 6.68], [-3.97, 6.2, 8.67], [0.01, 8.26, 10.8], [-2.17, 6.29, 12.87], [1.49, 8.37, 14.93], [-3.55, 6.31, 16.98], [-4.77, 8.26, 6.68], [0.81, 2.07, 8.67], [-6.36, 8.26, 10.8], [-3.75, 10.29, 12.91], [-4.93, 8.43, 15.12], [0.73, 2.8, 17.02], [3.19, 4.13, 6.68], [2.4, 6.2, 8.67], [1.6, 4.13, 10.8], [-0.5, 2.09, 12.8], [3.05, 4.32, 14.8], [2.56, 6.26, 16.93], [-0.32, 0.91, 29.16], [-6.04, 7.85, 27.18], [-0.32, 0.91, 25.2], [-6.04, 7.85, 23.22], [-0.32, 0.91, 21.24], [-6.04, 7.85, 19.27], [0.84, 3.16, 29.16], [1.49, 1.85, 27.18], [0.84, 3.16, 25.2], [1.49, 1.85, 23.22], [0.84, 3.16, 21.24], [1.49, 1.85, 19.27], [2.0, 5.41, 29.16], [2.65, 4.1, 27.18], [2.0, 5.41, 25.2], [2.65, 4.1, 23.22], [2.0, 5.41, 21.24], [2.65, 4.1, 19.27], [-1.62, 3.54, 29.16], [-0.97, 2.22, 27.18], [-1.62, 3.54, 25.2], [-0.97, 2.22, 23.22], [-1.62, 3.54, 21.24], [-0.97, 2.22, 19.27], [-0.46, 5.79, 29.16], [0.19, 4.48, 27.18], [-0.46, 5.79, 25.2], [0.19, 4.48, 23.22], [-0.46, 5.79, 21.24], [0.19, 4.48, 19.27], [0.69, 8.04, 29.16], [1.34, 6.73, 27.18], [0.69, 8.04, 25.2], [1.34, 6.73, 23.22], [0.69, 8.04, 21.24], [1.34, 6.73, 19.27], [-2.93, 6.16, 29.16], [-2.27, 4.85, 27.18], [-2.93, 6.16, 25.2], [-2.27, 4.85, 23.22], [-2.93, 6.16, 21.24], [-2.27, 4.85, 19.27], [-1.77, 8.42, 29.16], [-1.12, 7.1, 27.18], [-1.77, 8.42, 25.2], [-1.12, 7.1, 23.22], [-1.77, 8.42, 21.24], [-1.12, 7.1, 19.27], [-0.61, 10.67, 29.16], [0.04, 9.35, 27.18], [-0.61, 10.67, 25.2], [0.04, 9.35, 23.22], [-0.61, 10.67, 21.24], [0.04, 9.35, 19.27], [-4.23, 8.79, 29.16], [-3.58, 7.48, 27.18], [-4.23, 8.79, 25.2], [-3.58, 7.48, 23.22], [-4.23, 8.79, 21.24], [-3.58, 7.48, 19.27], [-3.07, 11.04, 29.16], [-2.42, 9.73, 27.18], [-3.07, 11.04, 25.2], [-2.42, 9.73, 23.22], [-3.07, 11.04, 21.24], [-2.42, 9.73, 19.27]], "relaxed_positions_A": [[-1.59, 8.26, 6.68], [-2.38, 10.32, 8.67], [-3.18, 8.26, 10.8], [-0.69, 10.38, 12.93], [-1.61, 8.32, 15.11], [-2.42, 10.56, 17.04], [0.0, 4.13, 6.68], [-0.79, 6.2, 8.67], [-1.58, 4.13, 10.8], [0.93, 6.26, 12.83], [-0.09, 4.24, 14.83], [-0.52, 6.13, 17.05], [-3.18, 4.13, 6.68], [-3.97, 6.2, 8.67], [0.01, 8.26, 10.8], [-2.29, 6.27, 12.91], [1.56, 8.32, 14.98], [-3.62, 6.32, 17.05], [-4.77, 8.26, 6.68], [0.81, 2.07, 8.67], [-6.36, 8.26, 10.8], [-3.9, 10.3, 12.88], [-4.86, 8.37, 15.12], [0.78, 2.47, 17.02], [3.19, 4.13, 6.68], [2.4, 6.2, 8.67], [1.6, 4.13, 10.8], [-0.68, 2.08, 12.82], [3.11, 4.2, 14.88], [2.52, 6.21, 16.95], [-0.33, 0.87, 29.15], [-6.05, 7.81, 27.17], [-0.33, 0.87, 25.2], [-6.06, 7.83, 23.23], [-0.32, 0.87, 21.21], [-6.05, 7.8, 19.18], [0.83, 3.12, 29.15], [1.48, 1.81, 27.17], [0.83, 3.12, 25.2], [1.48, 1.83, 23.23], [0.82, 3.13, 21.2], [1.6, 1.74, 19.33], [1.99, 5.38, 29.15], [2.64, 4.06, 27.17], [1.99, 5.38, 25.2], [2.63, 4.08, 23.21], [2.0, 5.37, 21.18], [2.65, 4.04, 19.11], [-1.63, 3.5, 29.15], [-0.98, 2.19, 27.17], [-1.63, 3.5, 25.2], [-0.98, 2.19, 23.2], [-1.64, 3.5, 21.18], [-0.93, 2.16, 19.22], [-0.47, 5.75, 29.15], [0.18, 4.44, 27.17], [-0.47, 5.75, 25.2], [0.18, 4.44, 23.21], [-0.47, 5.73, 21.2], [0.19, 4.41, 19.17], [0.69, 8.0, 29.15], [1.34, 6.69, 27.17], [0.69, 8.0, 25.2], [1.34, 6.68, 23.2], [0.68, 7.99, 21.22], [1.25, 6.71, 19.22], [-2.93, 6.13, 29.15], [-2.28, 4.81, 27.17], [-2.93, 6.13, 25.2], [-2.27, 4.8, 23.21], [-2.94, 6.1, 21.24], [-2.28, 4.8, 19.12], [-1.77, 8.38, 29.15], [-1.12, 7.06, 27.17], [-1.77, 8.38, 25.2], [-1.12, 7.04, 23.23], [-1.77, 8.36, 21.31], [-1.24, 7.14, 19.32], [-0.62, 10.63, 29.15], [0.04, 9.31, 27.17], [-0.62, 10.63, 25.2], [0.04, 9.3, 23.23], [-0.62, 10.63, 21.25], [0.04, 9.32, 19.23], [-4.24, 8.75, 29.15], [-3.58, 7.44, 27.17], [-4.24, 8.75, 25.2], [-3.59, 7.43, 23.24], [-4.24, 8.75, 21.31], [-3.63, 7.51, 19.37], [-3.08, 11.0, 29.15], [-2.43, 9.69, 27.17], [-3.08, 11.0, 25.2], [-2.43, 9.7, 23.24], [-3.08, 11.03, 21.24], [-2.37, 9.62, 19.41]], "largest_force_eV_per_A": 0.071}, "run_times": ["structure search with the learned potential PET-MAD and D3 (96 atoms): 91 s on 16 vCPUs (Intel Xeon).", "r²SCAN+rVV10 relaxation of a slab in our DFT code, 3 runs (30 to 96 atoms): 63 to 1,851 s each on 16 vCPUs (AMD EPYC, Intel Xeon).", "r²SCAN+rVV10 single point of a slab in our DFT code (96 atoms): 325 s on 60 vCPUs (Intel Xeon).", "r²SCAN+rVV10 single point of a slab in our DFT code, 2 runs (30 to 66 atoms): 41 to 92 s each on 16 vCPUs (Intel Xeon)."]}